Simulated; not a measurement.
{"material": "TiN(001) on MoO₂(010) (tugarinovite structure)", "family": "metal films on ceramics with which they would react", "design": {"metal": "TiN(001)", "substrate": "MoO2(010)"}, "interface": "TiN(001) on MoO₂(010) (tugarinovite structure)", "metal_structure": "rock salt", "model": "A clean film on a clean face, at 0 K. It is strained to a common cell with at least six of its atoms to a layer, and never to a smaller one or a multiple of that, even where the two lattices match, so it usually meets the face at many different sites. The work of adhesion is the work to part them, or twice the metal's surface energy if that is less. The contact angle follows from it by the Young–Dupré equation.", "method": "r²SCAN+rVV10 with PAW at 450 eV, in the DFT code. The learned potential PET-MAD searched for the face's reconstruction and the film's placing, and DFT relaxed the lowest that it found, with the ceramic's lower half held and the film's outer layers rigid. There is no dipole correction. Each material's crystal and surface energy, and an insulator's band edges, were calculated once beforehand, and aren't among this design's timed runs.", "check_against_measurements": {"summary": "This method failed its check. On 45 pairs that would react, changes in the work of adhesion were 1.3 J/m² from those of liquid drops, mostly read at second hand, where 0.45 was allowed and predicting none gives 0.94. Under half of the large changes had the right sign. The drops' works were divided by 0.78, for temperature. A real drop lies on the products of its reaction, while this film lies on the unreacted crystal. The angle was not scored, and the height and any barrier are unchecked.", "properties": {}}, "known_limit": "There is no Hubbard U, and no spin unless the metal is a magnet, so the oxide's metal ions at the cut face may be poorly described.", "warnings": ["The film is perfectly ordered, and none of its elements is let gather at a face. Its contact angle is only formal."], "work_of_adhesion_J_per_m2": 1.55, "work_to_part_J_per_m2": 1.55, "work_to_part_before_sides_relax_J_per_m2": 3.04, "work_to_part_by_PET_MAD_J_per_m2": 0.76, "given_back_as_sides_relax_J_per_m2": {"film": 0.73, "ceramic": 0.75}, "contact_angle_degrees": 98, "metal_surface_energy_J_per_m2": 1.78, "ceramic_surface_energy_mean_of_both_faces_J_per_m2": 2.05, "first_layer_above_highest_ceramic_atom_angstrom": 1.99, "first_layer_to_nearest_ceramic_atom": {"N–O": {"least_angstrom": 2.62, "mean_angstrom": 2.74, "film_atoms": 6, "film_atoms_near_the_least": 6, "near_means_within_angstrom": 0.35}, "N–Mo": {"least_angstrom": 3.35, "mean_angstrom": 3.68, "film_atoms": 6, "film_atoms_near_the_least": 3, "near_means_within_angstrom": 0.35}, "Ti–O": {"least_angstrom": 1.9, "mean_angstrom": 2.38, "film_atoms": 6, "film_atoms_near_the_least": 4, "near_means_within_angstrom": 0.35}, "Ti–Mo": {"least_angstrom": 3.28, "mean_angstrom": 3.59, "film_atoms": 6, "film_atoms_near_the_least": 4, "near_means_within_angstrom": 0.35}}, "in_the_top_angstrom_of_a_cell_of_the_bare_face": "2 O", "area_angstrom2": 53.7, "film_principal_strains": [0.0655, -0.0587], "angle_as_laid_between_film_shortest_in_plane_bond_and_face_shortest_repeat_degrees": 10.9, "k_mesh": [5, 3, 1], "crystals": ["MoO₂ is indexed in P21/c, with a = 5.522 Å, b = 4.864 Å, c = 5.625 Å, β = 120.2°, as DFT relaxed it. It started from the Materials Project's entry mp-559140, which PET-MAD relaxed first."], "structure_relaxed_by_PET_MAD": {"cell_angstrom": [[-5.625, 0.0, 0.0], [-0.076, -9.549, 0.0], [0.0, 0.0, 29.292]], "elements": ["O", "O", "O", "O", "Mo", "Mo", "Mo", "Mo", "O", "O", "O", "O", "O", "O", "O", "O", "Mo", "Mo", "Mo", "Mo", "O", "O", "O", "O", "O", "O", "O", "O", "Mo", "Mo", "Mo", "Mo", "O", "O", "O", "O", "O", "O", "O", "O", "Mo", "Mo", "Mo", "Mo", "O", "O", "O", "O", "Ti", "Ti", "Ti", "Ti", "Ti", "Ti", "N", "N", "N", "N", "N", "N", "Ti", "Ti", "Ti", "Ti", "Ti", "Ti", "N", "N", "N", "N", "N", "N", "Ti", "Ti", "Ti", "Ti", "Ti", "Ti", "N", "N", "N", "N", "N", "N", "Ti", "Ti", "Ti", "Ti", "Ti", "Ti", "N", "N", "N", "N", "N", "N"], "positions_angstrom": [[-1.287, -2.346, 5.5], [-4.137, -7.12, 5.5], [-0.783, -9.082, 5.949], [-3.558, -4.307, 5.949], [-4.908, -8.257, 6.766], [-2.057, -3.482, 6.766], [-0.855, -1.171, 6.934], [-3.706, -5.946, 6.934], [-4.733, -0.58, 7.657], [-1.958, -5.354, 7.657], [-3.249, -7.668, 7.828], [-0.398, -2.894, 7.828], [-3.189, -2.933, 8.226], [-0.414, -7.707, 8.226], [-2.015, -0.525, 8.269], [-4.865, -5.299, 8.269], [-3.651, -1.298, 9.26], [-0.876, -6.073, 9.26], [-2.044, -8.239, 9.29], [-4.818, -3.465, 9.29], [-3.716, -9.022, 10.223], [-0.866, -4.247, 10.223], [-2.472, -6.62, 10.324], [-5.246, -1.846, 10.324], [-2.448, -1.884, 10.642], [-5.285, -6.6, 10.664], [-0.886, -9.02, 10.716], [-3.69, -4.246, 10.771], [-4.85, -8.242, 11.654], [-2.01, -3.514, 11.665], [-0.873, -1.3, 11.688], [-3.711, -6.049, 11.774], [-4.815, -0.497, 12.664], [-2.051, -5.308, 12.791], [-3.316, -7.697, 12.876], [-0.477, -2.892, 12.829], [-3.248, -2.908, 13.193], [-0.481, -7.677, 13.114], [-1.976, -0.516, 13.077], [-4.839, -5.287, 13.332], [-3.714, -1.229, 14.011], [-0.927, -6.05, 14.139], [-2.041, -8.335, 14.111], [-4.922, -3.39, 14.188], [-2.837, -9.822, 15.4], [-0.41, -4.466, 15.421], [-2.218, -6.891, 15.471], [-5.236, -1.504, 15.278], [-5.538, -10.568, 17.202], [-5.513, -7.246, 17.611], [-5.596, -13.651, 17.402], [-8.351, -10.308, 17.399], [-8.313, -7.179, 17.418], [-8.379, -13.604, 17.592], [-6.899, -8.825, 17.458], [-6.912, -5.643, 17.596], [-6.978, -12.006, 17.446], [-4.142, -8.774, 17.476], [-4.099, -5.644, 17.452], [-4.133, -12.049, 17.47], [-6.948, -11.971, 19.55], [-6.934, -8.86, 19.555], [-6.908, -5.638, 19.613], [-4.158, -11.98, 19.552], [-4.116, -8.849, 19.559], [-4.096, -5.638, 19.582], [-5.535, -10.425, 19.512], [-5.511, -7.243, 19.57], [-5.566, -13.588, 19.538], [-8.352, -10.407, 19.523], [-8.322, -7.24, 19.549], [-8.379, -13.587, 19.562], [-5.538, -10.414, 21.68], [-5.512, -7.231, 21.68], [-5.563, -13.597, 21.68], [-8.35, -10.414, 21.68], [-8.325, -7.231, 21.68], [-8.376, -13.597, 21.68], [-6.932, -8.822, 21.68], [-6.906, -5.64, 21.68], [-6.957, -12.006, 21.68], [-4.119, -8.822, 21.68], [-4.093, -5.64, 21.68], [-4.144, -12.006, 21.68], [-6.957, -12.006, 23.792], [-6.932, -8.822, 23.792], [-6.906, -5.64, 23.792], [-4.144, -12.006, 23.792], [-4.119, -8.822, 23.792], [-4.093, -5.64, 23.792], [-5.538, -10.414, 23.792], [-5.512, -7.231, 23.792], [-5.563, -13.597, 23.792], [-8.35, -10.414, 23.792], [-8.325, -7.231, 23.792], [-8.376, -13.597, 23.792]]}, "structure_relaxed_by_DFT": {"cell_angstrom": [[-5.625, 0.0, 0.0], [-0.076, -9.549, 0.0], [0.0, 0.0, 29.292]], "elements": ["O", "O", "O", "O", "Mo", "Mo", "Mo", "Mo", "O", "O", "O", "O", "O", "O", "O", "O", "Mo", "Mo", "Mo", "Mo", "O", "O", "O", "O", "O", "O", "O", "O", "Mo", "Mo", "Mo", "Mo", "O", "O", "O", "O", "O", "O", "O", "O", "Mo", "Mo", "Mo", "Mo", "O", "O", "O", "O", "Ti", "Ti", "Ti", "Ti", "Ti", "Ti", "N", "N", "N", "N", "N", "N", "Ti", "Ti", "Ti", "Ti", "Ti", "Ti", "N", "N", "N", "N", "N", "N", "Ti", "Ti", "Ti", "Ti", "Ti", "Ti", "N", "N", "N", "N", "N", "N", "Ti", "Ti", "Ti", "Ti", "Ti", "Ti", "N", "N", "N", "N", "N", "N"], "positions_angstrom": [[-1.287, -2.346, 5.5], [-4.137, -7.12, 5.5], [-0.783, -9.082, 5.949], [-3.558, -4.307, 5.949], [-4.908, -8.257, 6.766], [-2.057, -3.482, 6.766], [-0.855, -1.171, 6.934], [-3.706, -5.946, 6.934], [-4.733, -0.58, 7.657], [-1.958, -5.354, 7.657], [-3.249, -7.668, 7.828], [-0.398, -2.894, 7.828], [-3.189, -2.933, 8.226], [-0.414, -7.707, 8.226], [-2.015, -0.525, 8.269], [-4.865, -5.299, 8.269], [-3.651, -1.298, 9.26], [-0.876, -6.073, 9.26], [-2.044, -8.239, 9.29], [-4.818, -3.465, 9.29], [-3.716, -9.022, 10.223], [-0.866, -4.247, 10.223], [-2.472, -6.62, 10.324], [-5.246, -1.846, 10.324], [-2.445, -1.881, 10.652], [-5.283, -6.593, 10.669], [-0.894, -9.016, 10.718], [-3.696, -4.245, 10.773], [-4.841, -8.235, 11.654], [-1.993, -3.51, 11.668], [-0.872, -1.295, 11.695], [-3.711, -6.048, 11.779], [-4.825, -0.496, 12.654], [-2.039, -5.32, 12.768], [-3.294, -7.712, 12.845], [-0.445, -2.9, 12.8], [-3.221, -2.911, 13.176], [-0.47, -7.673, 13.092], [-1.973, -0.529, 13.093], [-4.828, -5.3, 13.328], [-3.698, -1.233, 13.98], [-0.929, -6.052, 14.13], [-2.012, -8.295, 14.119], [-4.886, -3.364, 14.181], [-2.894, -9.786, 15.374], [-0.481, -4.413, 15.377], [-2.432, -6.792, 15.376], [-5.304, -1.484, 15.218], [-5.615, -10.61, 17.052], [-5.578, -7.25, 17.523], [-5.664, -13.663, 17.293], [-8.412, -10.237, 17.336], [-8.397, -7.112, 17.249], [-8.456, -13.574, 17.49], [-6.973, -8.784, 17.366], [-6.988, -5.635, 17.516], [-7.039, -11.983, 17.381], [-4.196, -8.744, 17.422], [-4.176, -5.622, 17.389], [-4.209, -12.032, 17.381], [-7.01, -11.944, 19.477], [-7.002, -8.84, 19.477], [-6.983, -5.627, 19.525], [-4.23, -11.955, 19.467], [-4.183, -8.83, 19.489], [-4.164, -5.617, 19.5], [-5.606, -10.399, 19.424], [-5.581, -7.225, 19.474], [-5.635, -13.573, 19.442], [-8.421, -10.39, 19.437], [-8.395, -7.218, 19.452], [-8.449, -13.56, 19.453], [-5.605, -10.396, 21.581], [-5.58, -7.213, 21.581], [-5.631, -13.579, 21.581], [-8.418, -10.396, 21.581], [-8.392, -7.213, 21.581], [-8.443, -13.579, 21.581], [-6.999, -8.804, 21.581], [-6.974, -5.621, 21.581], [-7.024, -11.987, 21.581], [-4.186, -8.804, 21.581], [-4.161, -5.621, 21.581], [-4.212, -11.987, 21.581], [-7.024, -11.987, 23.694], [-6.999, -8.804, 23.694], [-6.974, -5.621, 23.694], [-4.212, -11.987, 23.694], [-4.186, -8.804, 23.694], [-4.161, -5.621, 23.694], [-5.605, -10.396, 23.694], [-5.58, -7.213, 23.694], [-5.631, -13.579, 23.694], [-8.418, -10.396, 23.694], [-8.392, -7.213, 23.694], [-8.443, -13.579, 23.694]]}, "notes_on_the_results": {"warnings": ["By PET-MAD's energies of known phases, these two would react, by 0.29 eV an atom. This is their contact before any new phase has grown."]}, "run_times": ["search of a film's placings with PET-MAD (96 atoms): 88 s on 16 vCPUs (AMD EPYC).", "r²SCAN+rVV10 relaxation of a slab, 6 runs (48 to 96 atoms): 45 to 685 s each on 16 vCPUs (AMD EPYC, Intel Xeon)."]}